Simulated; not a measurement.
{"formula": "NaCd2AlS4", "space_group": "I-42m", "property": "band gap", "method": {"name": "HSE06, without phonons or spin–orbit coupling, but for the values that name the coupling", "program": "dft", "known_error": "In our tests on 150 semiconductors to which it gave 1 to 4 eV, HSE06 missed the measured gap by 0.3 eV on average, and was up to about 1 eV too narrow in ionic ones."}, "notes": ["Coordinates of k are in the reciprocal axes of the conventional cell."], "values": {"band_gap_eV": 3.06, "gap_type": "indirect", "valence_top_at": "zone-boundary point k = (0.5, 0.5, 0)", "conduction_bottom_at": "Γ", "least_direct_gap_eV": 3.11, "least_direct_gap_at": "Γ", "band_gap_with_spin_orbit_eV": 3.06}, "structure": {"cell": {"a": 6.074, "c": 10.417}, "sites": [["Na", "2a", 0, 0, 0], ["Cd", "4d", 0, 0.5, 0.25], ["Al", "2b", 0, 0, 0.5], ["S", "8i", 0.2185, 0.2185, 0.3803]], "relaxed_in": "r²SCAN", "starting_structure": "a calculated one from the Alexandria database"}, "ground_state": {"method": "r²SCAN", "program": "dft", "energy_above_hull_meV_per_atom": 9, "band_gap_eV": 2.48, "magnetic_order": "none"}, "notes_on_the_results": {"notes": ["Spin–orbit coupling doesn't change the gap in r²SCAN on this structure, and so is taken not to change HSE06's."]}, "run_times": {"this_property": ["HSE06 single point with band energies (8 atoms, 75 k-points, bands at 3 k-points): 33 s on 16 vCPUs (Intel Xeon).", "r²SCAN+SOC single point with band energies (8 atoms, 75 k-points, with a search for the band edges over many further k-points): 27 s on 16 vCPUs (Intel Xeon).", "Together these used 16 vCPU-minutes.", "Of these, the runs added for a study of the band edges with spin–orbit coupling (methods run: r²SCAN+SOC) used 7.2 vCPU-minutes.", "A calculation may also rest on runs that weren't added for it."]}}